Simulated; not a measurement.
{"material": "amorphous SiO₂/largely crystalline HfO₂ with an oxide layer of 75% Sn and 25% Mg", "family": "dipole layers between amorphous silica and largely crystalline hafnia", "design": {"dopant": "Sn", "codopant": "Mg", "share": 25}, "added_cations_1e14_per_cm2": {"Mg": 1.81, "Sn": 5.44}, "method": "Learned potentials made this structure. NEP89 quenched the two films, and PET-MAD relaxed them, and then, with every mass set to 25 u, melted the middle of the stack at 5000 K, held it at 3200 K for 4.5 ps, cooled it to 1400 K in 9 ps and then to 100 K, and relaxed it. r²SCAN at 500 eV (PAW, Γ point, dipole correction) then relaxed it for up to 12 steps, towards 0.12 eV/Å. Atoms tagged 0 stayed where the potentials put them, and those tagged 2 moved as one body. The undoped stacks' and crystalline oxides' values were calculated beforehand in the DFT code, with the same PAW files. A threshold shift is the vacuum step of a blank, which is the same stack with a layer of HfO₂, less this stack's.", "check_against_measurements": "This method missed its check: for six elements, differences between mean shifts were 0.32 V off, where 0.25 was allowed and predicting no change gives 0.44. That supports a large change's direction, and not its size. The other quantities are unchecked. No measured shift was compared for Sn.", "limits": "There is no silicon channel, gate metal or fixed charge, and the layer was put at the interface by hand. The potentials have no explicit long-range electrostatics. PET-MAD's energies favour large dipoles more than r²SCAN's do, so it probably exaggerates differences between layers. The slab's free faces can set its gap. The melt's height is fixed by an assumed volume for each oxide, which the added thickness mostly repeats.", "note": "This is one small glass. Its step scatters from glass to glass by 0.6 to 1.2 V, depending on the layer, so only the mean of many is a prediction. A state's shares are as the DFT code divides it among the atoms, and another division would give other shares.", "zero_of_the_shifts": "The blank only adds HfO₂ to HfO₂, which should shift nothing, yet its vacuum step lies 0.26 ± 0.05 V from that of the stack with no layer, for an unknown cause. So the zero of these shifts is unsure by about that much, and those from the blank were mostly more negative than the measured ones. This layer's mean shift is negative from the blank and positive from the stack with no layer, so the calculation doesn't show which way it moves a threshold.", "threshold_shift_of_all_cells_V": {"mean": -0.098, "standard_error": 0.077, "cells": 116, "mean_from_the_stack_with_no_layer": 0.179}, "r2SCAN": {"vacuum_step_hafnia_less_silica_eV": -1.034, "slab_gap_eV": 3.029, "highest_filled_state_shares": {"O": 0.95, "Si": 0.0, "Hf": 0.05, "Sn": 0.0, "Mg": 0.0}, "lowest_empty_state_shares": {"O": 0.6, "Si": 0.04, "Hf": 0.03, "Sn": 0.3, "Mg": 0.03}, "threshold_shift_V": -0.428, "largest_force_left_eV_per_angstrom": 0.307, "dopants": {"Mg": {"effective_coordination_number": 3.95, "oxygen_bond_angstrom": 2.018, "share_of_its_oxygens_on_Si": 0.62, "share_of_its_oxygens_on_Hf": 0.38}, "Sn": {"effective_coordination_number": 5.2, "oxygen_bond_angstrom": 2.037, "share_of_its_oxygens_on_Si": 0.52, "share_of_its_oxygens_on_Hf": 0.44}}, "Si_O_Si_bridges": 38, "oxygens_on_one_Si": 20, "O_O_bonds": 0}, "structure_from_the_learned_potentials": {"cell_angstrom": [10.5, 10.5, 29.0], "elements": "O Si O O O O O O O O O O O Si Si Si O O Si Si O O O O Si Si O Si Si O Si O Si O O O O Si O Si Si O O O Si O O O O O Si O O O O O O O Si O Si O Si O O Si Si Si Si O O O Hf O O Hf Hf O O O O O O O O O O O O Hf O O O Hf O Hf O O O O O O Hf O Hf O O Hf Hf Hf O O Hf O O O Hf Hf O O O O Hf O Hf Hf O Hf O Hf O Hf O O Hf Hf O O O Hf O O O Hf O O Sn O Mg O O Sn O Mg O O O Sn O O O O Sn Sn Sn O", "tags": "0110011100010000110011011111000110010011100000101001011000011110001100111112112222211121222111121121222111221121222211221121212211222112221112121111111111111111111111", "positions_angstrom": [[9.02, 7.674, 6.102], [10.063, 8.564, 11.134], [2.195, 9.378, 9.769], [6.569, 7.898, 8.712], [5.704, 0.952, 7.753], [2.313, 6.522, 13.398], [6.007, 4.921, 15.223], [2.123, 1.347, 10.277], [7.184, 9.766, 6.164], [5.627, 4.313, 5.536], [6.888, 3.154, 7.42], [9.515, 4.399, 10.226], [9.786, 10.264, 6.061], [10.114, 6.482, 6.44], [3.222, 9.884, 6.382], [6.782, 3.162, 5.792], [7.878, 0.293, 12.845], [5.156, 1.198, 18.513], [4.653, 4.762, 6.801], [9.652, 3.538, 6.076], [5.743, 6.336, 10.474], [0.53, 7.534, 10.372], [3.261, 10.345, 7.934], [5.576, 2.47, 9.889], [5.489, 3.409, 14.715], [2.054, 7.767, 9.835], [7.973, 2.598, 11.397], [2.26, 7.052, 14.927], [9.175, 4.836, 8.698], [6.327, 1.685, 5.302], [5.993, 0.391, 6.229], [6.894, 10.257, 9.949], [1.489, 9.544, 16.324], [0.166, 2.249, 5.935], [3.303, 5.57, 6.377], [3.147, 4.514, 11.701], [5.41, 5.811, 7.767], [2.508, 6.942, 6.794], [2.349, 10.442, 12.492], [6.274, 6.253, 11.998], [7.64, 8.966, 9.362], [2.224, 7.022, 8.386], [3.272, 8.268, 6.301], [9.987, 6.098, 8.032], [8.67, 9.215, 6.592], [1.891, 0.118, 5.76], [8.526, 8.352, 10.591], [4.352, 3.371, 7.638], [3.696, 0.751, 14.585], [10.084, 5.055, 5.629], [0.534, 0.724, 6.464], [9.912, 8.222, 12.709], [1.067, 7.062, 6.082], [9.554, 4.27, 12.839], [6.85, 7.513, 12.963], [8.748, 9.251, 8.214], [8.274, 3.358, 5.22], [9.363, 3.619, 7.659], [5.638, 2.512, 8.226], [7.395, 5.125, 11.942], [3.839, 10.481, 13.161], [4.834, 6.22, 12.83], [8.597, 4.071, 11.552], [4.597, 10.316, 5.662], [0.81, 0.624, 8.093], [6.348, 6.304, 8.967], [1.24, 0.63, 11.547], [3.249, 6.02, 12.149], [2.168, 0.381, 8.983], [7.698, 5.417, 8.962], [4.35, 8.954, 13.336], [3.039, 7.093, 10.935], [2.66, 1.822, 15.918], [0.693, 8.573, 17.322], [7.141, 8.637, 20.15], [1.987, 0.743, 23.347], [1.924, 10.0, 19.362], [10.279, 5.876, 18.58], [3.736, 7.142, 23.779], [3.736, 9.949, 23.72], [7.234, 9.951, 23.727], [7.237, 1.892, 23.778], [3.736, 4.7, 23.725], [7.167, 3.308, 19.975], [7.246, 5.876, 20.046], [3.827, 3.6, 20.146], [8.976, 4.746, 21.771], [7.47, 0.614, 19.552], [8.985, 7.468, 21.963], [8.985, 0.746, 23.35], [5.484, 9.994, 21.766], [8.602, 8.329, 18.034], [5.972, 9.071, 17.949], [6.901, 2.033, 18.252], [2.3, 1.354, 19.546], [1.986, 5.994, 23.352], [6.646, 9.657, 14.75], [5.047, 6.207, 18.51], [8.975, 9.995, 21.765], [9.017, 8.536, 15.375], [7.234, 4.702, 23.733], [5.485, 4.746, 21.77], [5.487, 0.744, 23.351], [2.571, 10.327, 17.293], [5.537, 4.597, 19.716], [3.703, 9.177, 19.953], [3.736, 1.89, 23.777], [0.237, 3.33, 22.251], [1.979, 3.257, 19.201], [8.988, 4.693, 19.471], [1.984, 4.742, 21.769], [5.884, 3.862, 17.786], [3.738, 8.58, 22.248], [1.987, 2.215, 21.96], [5.486, 7.467, 21.966], [1.983, 9.99, 21.764], [5.513, 10.094, 19.607], [6.839, 7.202, 18.606], [0.234, 9.95, 23.717], [0.237, 7.142, 23.777], [1.216, 6.322, 15.868], [0.14, 3.547, 20.044], [0.237, 8.579, 22.247], [6.681, 2.576, 15.478], [7.236, 3.335, 22.254], [10.042, 6.841, 16.862], [7.238, 7.144, 23.78], [3.737, 3.331, 22.251], [2.08, 8.676, 15.071], [9.007, 9.714, 19.619], [0.238, 1.891, 23.776], [8.985, 5.996, 23.354], [5.488, 2.218, 21.965], [4.15, 3.298, 15.697], [7.857, 4.406, 16.169], [5.487, 5.995, 23.355], [8.986, 2.219, 21.963], [0.235, 4.7, 23.722], [0.287, 8.928, 20.149], [4.405, 5.123, 16.836], [8.011, 0.666, 16.795], [1.986, 7.464, 21.962], [6.475, 7.368, 16.129], [7.236, 8.584, 22.251], [4.781, 0.837, 12.053], [0.748, 0.415, 15.719], [8.276, 8.896, 13.524], [7.939, 5.725, 17.675], [7.65, 1.137, 14.701], [1.774, 2.964, 14.645], [8.732, 3.178, 17.744], [5.367, 7.771, 14.518], [3.818, 6.733, 15.513], [4.245, 2.955, 11.584], [0.453, 1.813, 12.25], [9.279, 5.449, 15.509], [1.248, 2.537, 17.355], [6.686, 1.124, 11.319], [10.214, 0.461, 18.619], [2.932, 4.474, 17.838], [5.382, 3.148, 13.174], [0.071, 10.112, 11.023], [10.002, 1.586, 16.983], [7.461, 9.19, 16.528], [0.099, 2.963, 13.757], [9.3, 2.382, 15.168]]}, "structure_after_r2SCAN": {"cell_angstrom": [10.5, 10.5, 29.0], "elements": "O Si O O O O O O O O O O O Si Si Si O O Si Si O O O O Si Si O Si Si O Si O Si O O O O Si O Si Si O O O Si O O O O O Si O O O O O O O Si O Si O Si O O Si Si Si Si O O O Hf O O Hf Hf O O O O O O O O O O O O Hf O O O Hf O Hf O O O O O O Hf O Hf O O Hf Hf Hf O O Hf O O O Hf Hf O O O O Hf O Hf Hf O Hf O Hf O Hf O O Hf Hf O O O Hf O O O Hf O O Sn O Mg O O Sn O Mg O O O Sn O O O O Sn Sn Sn O", "tags": "0110011100010000110011011111000110010011100000101001011000011110001100111112112222211121222111121121222111221121222211221121212211222112221112121111111111111111111111", "positions_angstrom": [[9.02, 7.674, 6.102], [10.07, 8.662, 11.032], [2.233, 9.384, 9.786], [6.569, 7.898, 8.712], [5.704, 0.952, 7.753], [2.178, 6.179, 13.275], [6.227, 4.631, 14.713], [2.161, 1.38, 10.266], [7.184, 9.766, 6.164], [5.627, 4.313, 5.536], [6.888, 3.154, 7.42], [9.554, 4.384, 10.2], [9.786, 10.264, 6.061], [10.114, 6.482, 6.44], [3.222, 9.884, 6.382], [6.782, 3.162, 5.792], [7.839, 0.121, 12.682], [4.961, 0.932, 18.002], [4.653, 4.762, 6.801], [9.652, 3.538, 6.076], [5.619, 6.267, 10.395], [0.476, 7.615, 10.237], [3.261, 10.345, 7.934], [5.517, 2.45, 9.857], [5.653, 3.139, 14.232], [2.038, 7.774, 9.812], [8.065, 2.441, 11.152], [2.198, 6.821, 14.764], [9.175, 4.836, 8.698], [6.327, 1.685, 5.302], [5.993, 0.391, 6.229], [6.835, 10.289, 9.919], [1.259, 9.373, 15.947], [0.166, 2.249, 5.935], [3.303, 5.57, 6.377], [3.132, 4.32, 11.527], [5.41, 5.811, 7.767], [2.508, 6.942, 6.794], [2.202, 10.45, 12.487], [6.179, 6.043, 11.878], [7.599, 9.015, 9.35], [2.224, 7.022, 8.386], [3.272, 8.268, 6.301], [9.987, 6.098, 8.032], [8.67, 9.215, 6.592], [1.891, 0.118, 5.76], [8.49, 8.425, 10.604], [4.352, 3.371, 7.638], [3.731, 0.646, 14.48], [10.084, 5.055, 5.629], [0.534, 0.724, 6.464], [9.999, 8.271, 12.598], [1.067, 7.062, 6.082], [9.355, 4.227, 12.792], [6.786, 7.298, 12.777], [8.748, 9.251, 8.214], [8.274, 3.358, 5.22], [9.363, 3.619, 7.659], [5.638, 2.512, 8.226], [7.27, 4.912, 11.721], [3.74, 10.376, 13.056], [4.742, 6.019, 12.718], [8.556, 3.934, 11.416], [4.597, 10.316, 5.662], [0.81, 0.624, 8.093], [6.348, 6.304, 8.967], [1.172, 0.718, 11.526], [3.162, 5.814, 12.018], [2.168, 0.381, 8.983], [7.698, 5.417, 8.962], [4.169, 8.809, 13.185], [2.939, 6.983, 10.906], [2.788, 1.847, 15.841], [0.708, 8.38, 17.134], [6.888, 8.307, 19.71], [1.76, 0.39, 22.912], [1.648, 9.607, 18.904], [10.21, 5.593, 18.383], [3.509, 6.789, 23.344], [3.509, 9.596, 23.285], [7.008, 9.598, 23.292], [7.011, 1.539, 23.343], [3.51, 4.346, 23.29], [6.94, 2.962, 19.57], [7.036, 5.534, 19.57], [3.622, 3.31, 19.707], [8.75, 4.393, 21.336], [7.23, 0.298, 19.112], [8.758, 7.114, 21.529], [8.759, 0.392, 22.915], [5.258, 9.641, 21.331], [8.491, 8.005, 17.712], [5.814, 8.799, 17.512], [6.731, 1.728, 17.793], [2.116, 0.989, 19.138], [1.76, 5.64, 22.917], [6.55, 9.351, 14.467], [4.834, 5.848, 18.071], [8.749, 9.641, 21.331], [8.891, 8.113, 15.091], [7.008, 4.348, 23.298], [5.259, 4.392, 21.336], [5.261, 0.391, 22.916], [2.314, 10.296, 16.8], [5.362, 4.27, 19.295], [3.478, 8.862, 19.449], [3.509, 1.537, 23.342], [0.01, 2.977, 21.817], [1.804, 2.844, 18.859], [8.836, 4.364, 19.102], [1.757, 4.388, 21.334], [5.866, 3.628, 17.315], [3.512, 8.226, 21.814], [1.76, 1.862, 21.525], [5.26, 7.114, 21.531], [1.757, 9.637, 21.329], [5.282, 9.804, 19.149], [6.645, 6.866, 18.136], [0.007, 9.596, 23.282], [0.01, 6.789, 23.342], [1.312, 6.085, 15.854], [-0.064, 3.153, 19.644], [0.01, 8.226, 21.813], [6.628, 2.242, 15.179], [7.01, 2.982, 21.82], [10.016, 6.545, 16.676], [7.011, 6.79, 23.345], [3.51, 2.977, 21.816], [1.891, 8.422, 14.779], [8.781, 9.408, 19.263], [0.011, 1.537, 23.342], [8.758, 5.643, 22.92], [5.262, 1.864, 21.531], [4.216, 3.223, 14.958], [7.958, 4.087, 15.802], [5.261, 5.642, 22.92], [8.76, 1.865, 21.528], [0.008, 4.347, 23.288], [0.046, 8.551, 19.742], [4.414, 4.758, 16.337], [7.92, 0.364, 16.452], [1.76, 7.111, 21.527], [6.373, 7.036, 15.855], [7.009, 8.231, 21.817], [4.635, 0.636, 11.871], [0.166, -0.044, 15.37], [8.218, 8.685, 13.251], [7.958, 5.471, 17.256], [7.774, 0.933, 14.459], [1.774, 2.81, 14.521], [8.605, 2.864, 17.454], [5.267, 7.623, 14.278], [3.782, 6.545, 15.267], [4.049, 2.667, 11.272], [0.435, 1.954, 12.187], [9.572, 5.005, 15.327], [1.029, 2.295, 17.022], [6.582, 1.158, 11.32], [10.044, 0.164, 18.359], [3.105, 3.545, 17.167], [5.674, 2.755, 12.691], [0.035, 10.222, 10.908], [9.871, 1.263, 16.708], [7.401, 8.885, 16.211], [0.088, 3.111, 13.727], [9.214, 2.282, 14.956]]}, "run_times": ["melt and quench of 2 cells with the learned potential PET-MAD, 64 runs (166 atoms): 2,126 to 6,181 s each on 4 vCPUs (AMD EPYC, Intel Xeon).", "r²SCAN relaxation, 127 runs (166 atoms): 137 to 1,280 s each on 16 vCPUs (AMD EPYC, Intel Xeon).", "HSE06 single point, 4 runs (166 atoms): 487 to 764 s each on 16 vCPUs (AMD EPYC, Intel Xeon)."]}